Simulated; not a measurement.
{"formula": "Rb3KNa2Bi2", "space_group": "P3m1", "property": "effective masses", "method": {"name": "r²SCAN+rVV10 without spin–orbit coupling or phonons, as the bare bands' conductivity masses, averaged over each edge's carriers at 300 K", "program": "The DFT code and BoltzTraP2 26.3.1", "known_error": "In our tests on two lead chalcogenides, of whose gaps spin–orbit coupling takes much, masses without it were about four times the measured ones or more."}, "notes": ["A carrier's mass is the harmonic mean over directions.", "The distance to the next band is the least at one k-point, among the states within 0.1 eV of the edge.", "Spin–orbit coupling splits a degenerate valence top, and can make the holes' density-of-states mass lighter.", "The remaining notes are on the crystal's structure and ground state.", "Without spin–orbit coupling, the gap in r²SCAN+rVV10 of a compound of Pb, Bi or Po can be far wider than the real one, as it is in PbTe and Bi₂Te₃.", "With spin–orbit coupling a gap in r²SCAN+rVV10 is usually too narrow, so it needn't be nearer the real one than the gap without."], "caution": "Some of these results are doubtful; see the notes after them.", "structure": {"cell": {"a": 5.76, "c": 11.579}, "sites": [["Rb", "1a", 0, 0, 0], ["Rb", "1a", 0, 0, 0.3299], ["Rb", "1b", "1/3", "2/3", 0.503], ["K", "1b", "1/3", "2/3", 0.8302], ["Na", "1c", "2/3", "1/3", 0.1619], ["Na", "1c", "2/3", "1/3", 0.6754], ["Bi", "1a", 0, 0, 0.6708], ["Bi", "1b", "1/3", "2/3", 0.1628]], "relaxed_in": "r²SCAN+rVV10", "starting_structure": "a calculated one from the Open Quantum Materials Database"}, "values": {"electron_mass_mₑ": 0.11, "electron_masses_by_direction_mₑ": {"in the ab plane": 0.1, "along c": 0.15}, "electron_density_of_states_mass_mₑ": 0.1, "effective_density_of_conduction_states_at_300_K_per_cm3": 8.5e+17, "conduction_bottom_at": "Γ", "distance_to_the_next_conduction_band_eV": 1.72, "hole_mass_mₑ": 2.0, "hole_masses_by_direction_mₑ": {"in the ab plane": 1.6, "along c": 3.6}, "hole_density_of_states_mass_mₑ": 3.1, "effective_density_of_valence_states_at_300_K_per_cm3": 1.4e+20, "valence_top_at": "Γ", "distance_to_the_next_valence_band_eV": 0.0}, "ground_state": {"method": "r²SCAN+rVV10", "program": "dft", "energy_above_hull_meV_per_atom": 3, "magnetic_order": "none"}, "notes_on_the_results": {"notes": ["Spin–orbit coupling, which is left out, takes much of HSE06's gap, so the real masses may be far from these, and even several times lighter.", "Two bands meet at the valence top, to within 5 meV.", "With spin–orbit coupling HSE06 leaves little or no gap, so the real crystal may be a semimetal without these band edges."]}, "run_times": {"this_property": ["r²SCAN+rVV10 single point with band energies, 2 runs (8 atoms, 72 k-points): 22 s (bands at 28 k-points) and 24 s (bands at 36 k-points) on 4 vCPUs (Intel Xeon).", "r²SCAN+rVV10 single point with band energies, 4 runs (8 atoms, 72 k-points): from 15 s (bands at 136 k-points) to 32 s (bands at 320 k-points) on 16 vCPUs (Intel Xeon), summing to 83 s.", "BoltzTraP2, band interpolation and Boltzmann transport (8 atoms, 6 bands, 269 irreducible k-points): 16 s on 4 vCPUs (Intel Xeon).", "Together these used 26 vCPU-minutes."]}}